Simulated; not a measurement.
{"formula": "Mg2BrCl3", "space_group": "R-3m", "property": "point defect", "of": {"defect": "interstitial Cl"}, "method": {"name": "r²SCAN+rVV10 supercell at one k-point, searched from several starting structures in PBEsol, corrected for its size, and set against HSE06's band edges", "program": "VASP 6.6.1, with our DFT code for the band edges and the permittivity, and pydefect 0.10.1 for the correction"}, "notes": ["Charges from +3 to −1 were calculated, in a supercell of 48 atoms whose images lie 10.4 Å apart. There, at one mean-value k-point, away from Γ, VASP relaxed 23 defect structures with PBEsol, and then, with r²SCAN+rVV10, the best at each charge that the defect held. A relaxation stops, often at its first step in the second functional, once it is predicted to gain under 4 meV more in the first or 8 meV in the second, and that gain is counted. One that runs out of steps may have up to 50 meV left. The size correction (after Kumagai and Oba) uses a static permittivity of 3.5 to 6.3 by axis.", "The remaining notes are on the crystal's structure and ground state.", "The gap of a halide in r²SCAN+rVV10 is typically 25 to 35% too narrow, by our tests."], "values": {"host_band_gap_eV": 6.52, "stable_charges": [1, 0, -1], "transition_levels": [{"charges": "+1/0", "above_valence_band_eV": 2.25, "below_conduction_band_eV": 4.27}, {"charges": "0/-1", "above_valence_band_eV": 2.74, "below_conduction_band_eV": 3.78}], "formation_energy_with_fermi_level_at_valence_band_top_eV": {"+1": 1.38, "0": 3.63, "-1": 6.37}, "formation_energy_with_fermi_level_in_mid_gap_eV": 3.11, "growth_for_these_energies": {"favours_the_defect": "most", "chemical_potentials_from_elements_at_0_K_eV": {"Cl": -1.86}, "in_equilibrium_with": ["Br₂ gas at 1000 K and 1 bar", "solid MgBr₂ from the Materials Project", "solid MgCl₂ from the Materials Project"]}, "opposite_growth": {"chemical_potentials_from_elements_at_0_K_eV": {"Cl": -3.34}, "in_equilibrium_with": ["elemental Mg", "solid MgCl₂ from the Materials Project"], "adds_to_formation_energy_eV": 1.49}, "unpaired_electrons": {"+1": 0, "0": 1, "-1": 0}}, "structure": {"cell": {"a": 7.346, "c": 18.01}, "sites": [["Mg", "3a", 0, 0, 0], ["Mg", "9e", 0.5, 0, 0], ["Br", "6c", 0, 0, 0.2459], ["Cl", "18h", 0.1657, 0.8343, 0.5921]], "relaxed_in": "r²SCAN+rVV10", "starting_structure": "a calculated one from the Alexandria database"}, "ground_state": {"method": "r²SCAN+rVV10", "program": "our DFT code", "energy_above_hull_meV_per_atom": 5, "magnetic_order": "none"}, "notes_on_the_results": {"notes": ["Aligned by the mean electrostatic potential, HSE06's valence-band top lies 0.54 eV below r²SCAN+rVV10's, and its conduction-band bottom 0.04 eV above r²SCAN+rVV10's, whose gap is 5.94 eV with the supercell's settings. Unless it is said below, a deep level stays put while those edges move, so its depth changes by that edge's shift.", "At a charge of −1, it has 3 Mg at 2.55 Å and 3 Cl at 2.82 Å. At a charge of 0, with one unpaired electron and 89% of the atoms' spin on one Br and one Cl, it has 3 Mg at 2.42 to 2.49 Å and 1 Br at 2.89 Å, and one Br atom has moved 2.2 Å away from it. At a charge of +1, it has 1 Br at 2.36 Å and 3 Mg at 2.52 to 2.68 Å, and one Br atom has moved 1.8 Å away from it.", "These energies put the crystal 5 meV per atom above its competing phases of other formulas, which is within the functional's error, so it is taken as level with them, which narrows the chemical potentials' range or fixes them. From its element at 0 K, whatever else that would form, it costs 1.86 eV less.", "At a charge of 0 the defect can capture an electron from the conduction-band bottom, which frees 3.78 eV. Its luminescence isn't settled, since the runs of the two charges have the added atom or a neighbour in quite different places, which may be other forms, or only other sites of the same kind, so these numbers are only for information. The atoms then move, and give 1.69 eV to phonons, so the emission peaks at 2.08 eV. Of that relaxation, 0.26 eV is the correction for the cell's size, mostly for the ions' polarisation beyond it. The motion and its forces are only those within the cell. By the forces that set off that motion, the phonons' mean energy is 31 meV, and so the Huang–Rhys factor is 55. That makes the band 0.54 eV wide at half its height in the cold, and 0.74 eV at 300 K. The two states' parabolas cross 0.64 eV up, which is the classical barrier to capture without light. Any error in HSE06's gap passes into these energies. The atoms' path between the two charges isn't known, so the phonons' energy, the Huang–Rhys factor and the barrier can't be trusted. In our tests in GaN, this method's emission peaks were 0.15 to 0.9 eV too low.", "At charges of +1 and −1, seven of the structures began with this Cl exchanged with a nearby Br, or sharing its site. Low-lying results were relaxed at neighbouring charges too. The promising ones were relaxed with r²SCAN+rVV10 too, and were to count only where they lay over 0.05 eV below the best other structure. In VASP's runs with r²SCAN+rVV10, those led to a lower structure than the rest of the search did, by 0.45 eV at +1 and 0.23 eV at 0. At +1 and 0 this Cl has taken the place of one Br, and lies 0.55 to 0.65 Å from that site. So the defect is there really Cl on Br's site, with an interstitial Br 2.36 to 2.89 Å away. At +1 that Br has 2 Cl at 2.31 to 2.36 Å. No barrier between the forms was calculated, so a higher one may persist, with other levels. Not every stable charge has that form, and a level between two forms holds only in equilibrium, since the atoms have to change places. Once this Cl has the site of one Br, and that atom lies about 3.8 Å away or more, the two are taken as separate defects, and aren't counted here. Those may together cost less.", "Br₂ and Cl₂ are taken as no richer than at 1000 K and 1 bar, and all else is at 0 K. With the Fermi level less than 0.15 eV below the conduction-band bottom its energy is below zero, so it would form until it had pushed the Fermi level back. The supercell's shape and volume were held, and the strain around this Cl reaches its images, so the formation energies may be too high or too low.", "Each charge's spin was chosen at a k-point that splits degenerate levels, and in PBEsol unless another came close there, so a higher one may be the true one. Only its likeliest places were calculated, so a lower one may have been missed. Only the nearest neighbours are listed, so longer bonds may be left out. HSE06 often makes so wide a gap too narrow, by a few tenths of an eV or, in the widest, by over 2 eV, so levels may lie further from one edge or both than is given, and one just inside the true gap may be missed. The edges' error also passes into the formation energies of charged states, and of those with a shallow or localised carrier."], "on_the_method": {"known_error": "This sort of defect wasn't checked systematically, but donors' levels deeper than 0.1 eV were 0.4 eV from measured ones on average, and anion vacancies' 0.6 eV; formation energies were 0.5 eV off for Schottky and Frenkel pairs, nearly all in halides, and a like calculation of neutral oxygen vacancies was 0.8 eV off."}}, "run_times": {"this_property": ["Our DFT code, r²SCAN single point, 2 runs (12 atoms): 6 s (3×3×3 k-mesh) and 7 s (5×5×5 k-mesh) on 4 vCPUs.", "Our DFT code, r²SCAN single point with band energies, 3 runs (12 atoms): from 6 s (3×3×3 k-mesh, bands at 3 k-points) to 8 s (4×4×4 k-mesh, bands at 4 k-points) on 4 vCPUs, summing to 22 s.", "Our DFT code, HSE06 single point (12 atoms, 25 k-points): 17 s on 16 vCPUs (Intel Xeon).", "Our DFT code, r²SCAN DFPT Γ-point phonons, permittivity and Born charges with their ground state (12 atoms, 3×3×3 k-mesh, further k-points of its own for the field's response): 21 s on 16 vCPUs (Intel Xeon).", "pydefect, finite-size charge corrections, 24 runs: 2 to 4 s each on 4 vCPUs, summing to 69 s.", "Its runs, timed or not, include those on the perfect crystal, and any on an element, but not those behind its hull of competing phases."]}}